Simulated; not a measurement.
{"formula": "MgRh2Se4", "space_group": "Fd-3m", "property": "Bader charges", "method": {"name": "r²SCAN, with Bader's analysis of the density", "program": "our DFT code", "known_error": "In our tests on over 100 crystals, our DFT code's and VASP's mean charges of an element differed by 0.01 e in the median, and by about 0.3 e at most, in perchlorates, where our DFT code's match a calculation with all the electrons."}, "notes": ["A Bader charge is not an oxidation state: in a salt it's usually smaller, and in an alloy it also counts how the atoms share the space.", "Our own script averages the atoms' charges, and gives any maximum of the density on a bond between two like atoms of a non-metal or metalloid to those atoms."], "structure": {"origin_choice": 2, "cell": {"a": 10.62}, "sites": [["Mg", "8a", 0.125, 0.125, 0.125], ["Rh", "16d", 0.5, 0.5, 0.5], ["Se", "32e", 0.2653, 0.2653, 0.2653]], "relaxed_in": "r²SCAN", "starting_structure": "a calculated one from the Alexandria database"}, "values": {"mean_charges_e": {"Mg": 1.63, "Rh": 0.4, "Se": -0.61}, "mean_basin_volumes_Å3": {"Mg": 7.2, "Rh": 15.7, "Se": 27.8}}, "ground_state": {"method": "r²SCAN", "program": "our DFT code", "energy_above_hull_meV_per_atom": 32, "magnetic_order": "none"}, "notes_on_the_results": {"notes": ["The remaining notes are on the crystal's structure and ground state.", "At its size, the gap in r²SCAN is typically 20 to 40% too narrow, by our tests, and can be under half the real one."]}, "run_times": {"this_property": ["Our DFT code, r²SCAN single point with Bader charges (14 atoms, 5×5×5 k-mesh): 19 s on 4 vCPUs (AMD EPYC)."]}}